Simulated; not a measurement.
{"formula": "La2PdSe3", "space_group": "Pnma", "property": "orbital make-up of the electronic states", "method": {"name": "r²SCAN+rVV10, with Löwdin's projections of the states", "program": "our DFT code", "known_error": "In our tests on 61 crystals, our DFT code and VASP agreed within 0.05 eV on a centre and 1 point on a share nine times in ten, but another choice of orbitals often changes a share by 10 to 60% of itself, and typically moves a centre by 0.1 eV, or by 0.3 for an early metal's d and 0.7 for a metal's p."}, "notes": ["Our DFT code projects the states on free atoms' orbitals, made orthogonal by Löwdin's method, and our own script averages over energy, so counts and shares are approximate.", "A shell's centre is the mean energy of the middle 80% of its filled states, over all its element's atoms, and its marks are the means around their 10% and 90% points. Its count includes its share of the bonds, so a formally empty shell has one too.", "Energies are from the valence-band top, and states are counted down to −12 eV, or −17 for La 5d and Se 4p. A shell may have gaps between its marks, so its centre is a mean and needn't be a level. Weight in a distant band can pull a mark far out, and the centre too.", "The shares of the highest filled and the lowest empty state are means over any states that are degenerate with them. Those within 0.3 eV can differ, since a flatter band nearby can outweigh that state.", "The rest of the states lies in shells that aren't named, such as most elements' outer s, or in no orbital, as between the atoms. Most metals' empty p shells aren't projected on, so their neighbours' counts and shares take in part of that weight.", "The d shell of La is wide enough to take in part of the neighbours' states, so its weight in the filled states can be too high.", "The f shell of La is empty in the free atom, so its count is mixed in from other states, and its weight in the filled states depends much on the projection.", "r²SCAN puts the empty f levels of La too low, so their share of the lowest empty states can be too high.", "These states are calculated without spin–orbit coupling, which would split Se 4p."], "caution": "The crystal's structure or ground state is in some doubt; see the notes after the results.", "values": {"filled_shells": {"La 5d": {"electrons_per_atom": 1.8, "centre_eV": null, "lower_mark_eV": null, "upper_mark_eV": -0.9}, "La 4f": {"electrons_per_atom": 0.2, "centre_eV": -1.75, "lower_mark_eV": -4.0, "upper_mark_eV": -0.3}, "Pd 4d": {"electrons_per_atom": 9.3, "centre_eV": -2.26, "lower_mark_eV": -4.3, "upper_mark_eV": -0.6}, "Se 4p": {"electrons_per_atom": 4.5, "centre_eV": -3.34, "lower_mark_eV": -4.8, "upper_mark_eV": -1.0}}, "shares_within_0.3_eV_of_the_valence_band_top_percent": {"Se 4p": 41, "Pd 4d": 41, "La 5d": 9, "La 4f": 7, "the rest": 3}, "shares_within_0.3_eV_of_the_conduction_band_bottom_percent": {"La 5d": 68, "Se 4p": 9, "Pd 4d": 9, "La 4f": 8, "the rest": 6}, "shares_of_the_highest_filled_state_percent": {"Se 4p": 45, "Pd 4d": 37, "La 5d": 9, "La 4f": 6, "the rest": 3}, "shares_of_the_lowest_empty_state_percent": {"La 5d": 63, "Pd 4d": 14, "Se 4p": 10, "La 4f": 6, "the rest": 7}}, "structure": {"cell": {"a": 8.524, "b": 4.219, "c": 16.533}, "sites": [["La", "4c", 0.0866, 0.25, 0.2176], ["La", "4c", 0.2684, 0.25, 0.9716], ["Pd", "4c", 0.123, 0.25, 0.633], ["Se", "4c", 0.0275, 0.25, 0.3994], ["Se", "4c", 0.1883, 0.25, 0.7852], ["Se", "4c", 0.3974, 0.25, 0.5732]], "relaxed_in": "r²SCAN+rVV10", "starting_structure": "a calculated one from the Alexandria database"}, "ground_state": {"method": "r²SCAN+rVV10", "program": "our DFT code", "energy_above_hull_meV_per_atom": 46, "magnetic_order": "none"}, "notes_on_the_results": {"notes": ["Part of La 5d lies far down, among the s bands, which pull its lower mark down to −10.4 eV, and can pull its centre too, which comes out at −3.52 eV, so neither is given as a value.", "The remaining notes are on the crystal's structure and ground state.", "In r²SCAN+rVV10, a gap as narrow as this crystal's is often half the real one, or less."]}, "run_times": {"this_property": ["Our DFT code, r²SCAN+rVV10 single point with density of states (24 atoms, 84 k-points, 364-point k-mesh for the density of states): 1.8 min on 16 vCPUs (AMD EPYC)."]}}